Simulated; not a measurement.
{"formula": "Ca6GeSi2", "space_group": "Immm", "property": "electric field gradients and quadrupole couplings", "method": {"name": "r²SCAN", "program": "dft", "known_error": "In our tests on 74 crystals, none a known magnet or with a U, 83 quadrupole couplings lay typically 10% from the measured ones, but small ones can be far off, and in four salts with nearly degenerate d orbitals Fe's Mössbauer splittings were mostly 1.6 to 3 times too large."}, "notes": ["The gradients are for atoms at rest. Vzz is the tensor's principal value of largest size. A coupling is the size of eQVzz/h, for the isotope's tabulated quadrupole moment Q (Stone, IAEA, INDC(NDS)-0833, 2021). A site's number counts its element's sites in the structure's order.", "The gradients are those of the magnetic state, whose order, uneven filling of the orbitals or slight distortion can give a site a gradient or an asymmetry that the structure's symmetry forbids. Where it makes a site's atoms differ, the largest is given. An NQR line leaves out the hyperfine field of that order, which would split it."], "caution": "Some of these results are doubtful; see the notes after them.", "structure": {"cell": {"a": 9.668, "b": 9.931, "c": 10.626}, "sites": [["Ca", "8l", 0, 0.196, 0.2461], ["Ca", "8m", 0.3097, 0, 0.3332], ["Ca", "8n", 0.2721, 0.1772, 0], ["Ge", "2a", 0, 0, 0], ["Ge", "2c", 0.5, 0.5, 0], ["Si", "4g", 0, 0.3399, 0], ["Si", "4j", 0.5, 0, 0.1138]], "relaxed_in": "r²SCAN", "starting_structure": "a calculated one from the Alexandria database"}, "values": {"sites": {"Ca1": {"Vzz_1e21_V_per_m2": 3.16, "asymmetry": 0.81, "Vzz_axis": "along a", "isotope": "43Ca", "quadrupole_coupling_size_MHz": 3.12, "highest_NQR_line_MHz": 0.621}, "Ca2": {"Vzz_1e21_V_per_m2": -0.76, "asymmetry": 0.32, "Vzz_axis": "at 31° to its shortest bond (to Si)", "isotope": "43Ca", "quadrupole_coupling_size_MHz": 0.748, "highest_NQR_line_MHz": 0.159}, "Ca3": {"Vzz_1e21_V_per_m2": -3.6, "asymmetry": 0.19, "Vzz_axis": "towards a neighbouring Si", "isotope": "43Ca", "quadrupole_coupling_size_MHz": 3.55, "highest_NQR_line_MHz": 0.757}, "Ge1": {"Vzz_1e21_V_per_m2": 7.71, "asymmetry": 0.64, "isotope": "73Ge", "quadrupole_coupling_size_MHz": 36.5, "highest_NQR_line_MHz": 5.88}, "Ge2": {"Vzz_1e21_V_per_m2": -3.23, "asymmetry": 0.17, "isotope": "73Ge", "quadrupole_coupling_size_MHz": 15.3, "highest_NQR_line_MHz": 2.55}, "Si1": {"Vzz_1e21_V_per_m2": 6.26, "asymmetry": 0.26}, "Si2": {"Vzz_1e21_V_per_m2": 1.85, "asymmetry": 0.56}}}, "ground_state": {"method": "r²SCAN", "program": "dft", "energy_above_hull_meV_per_atom": 117, "magnetic_order": "ferromagnetic", "kind_of_order_is_decided_in_this_method": false}, "notes_on_the_results": {"notes": ["At Ge1, Ge2, Si1 and Si2, a coarser mesh of k-points may change the gradient by up to a quarter, or by 0.04 × 10²¹ V/m² where it is small.", "Where the asymmetry is near 1, Vzz's sign and axis say little.", "The remaining notes are on the crystal's structure and ground state.", "The magnetic order is undecided, since a rougher run with opposed spins, which are slight within the atomic spheres, ended near or below parallel spins and wasn't followed up. DFT often gives a metal weak moments that the real one lacks, so this one's may not be real."]}, "run_times": {"this_property": ["r²SCAN single point with electric field gradients, 2 runs (18 atoms, spin-polarised): 78 s (192 k-points) and 2.3 min (384 k-points) on 16 vCPUs (Intel Xeon)."]}}